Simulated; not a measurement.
{"formula": "Pt5InP", "space_group": "P4/mmm", "property": "dilute substitutional solute", "of": {"solute": "Mn"}, "method": {"name": "r²SCAN supercell, relaxed in a fixed cell and corrected for its strain", "program": "dft", "known_error": "In pure non-magnetic metals, plain r²SCAN missed 22 measured heats of solution by 0.13 eV on average and up to 0.5, 32 changes of volume by 0.6 Å³ and up to 3.8, with transition metals' the worst, and 18 bindings with a vacancy by 0.07 eV and up to 0.2, and all three heats at saturation were 0.3 to 0.7 eV too high; no compound was checked."}, "notes": ["One atom of Mn took the place of one of In or P or Pt in a supercell of 56 atoms that repeats every 10.6 Å, and the atoms were relaxed in the fixed cell. Each of four unlike sites was calculated.", "An element's sites are numbered in the order in which the structure lists them.", "The values leave out spin–orbit coupling."], "structure": {"cell": {"a": 3.963, "c": 7.025}, "sites": [["Pt", "1a", 0, 0, 0], ["Pt", "4i", 0, 0.5, 0.2977], ["In", "1c", 0.5, 0.5, 0], ["P", "1b", 0, 0, 0.5]], "relaxed_in": "r²SCAN", "starting_structure": "a calculated one from the Materials Project"}, "values": {"replaces": "In", "heat_of_solution_from_its_element_eV": -2.32, "chemical_potential_of_the_replaced_atom_for_that_heat_from_its_element_eV": -2.02, "heat_of_solution_at_saturation_eV": -0.06, "change_of_volume_Å3_per_solute_atom": -4.2, "solute_moment_μB": 4.3}, "ground_state": {"method": "r²SCAN", "program": "dft", "energy_above_hull_meV_per_atom": 0, "magnetic_order": "none"}, "notes_on_the_results": {"notes": ["Its heat of solution on In is −2.32 eV, counted from antiferromagnetic δ-Mn (space group Im-3m, lower in r²SCAN than its usual form), so dissolving it gives off heat. That is for the growth of the host that favours the solute most, with a chemical potential, counted from the element at 0 K, of −2.02 eV for In, in equilibrium with elemental Pt and solid Pt₅P₂ from the Materials Project. The heat would be −0.50 eV on P, −0.47 eV on Pt2 and −0.17 eV on Pt1, in the growth that favours each. So those differences needn't be site preferences. The Mn prefers the site of In to that of P by 2.10 eV where the host is grown poorest in In, the site of In to that of P by 1.54 eV where it is poorest in P, and the site of In to that of Pt2 by 0.83 eV where it is poorest in Pt. At saturation the heat on In is −0.06 eV, with chemical potentials, counted from the elements at 0 K, of −2.04 eV for Mn and −1.81 eV for In, in equilibrium with solid MnPt₅P from OQMD. That heat depends on how stable solid MnPt₅P really is, for which only a predicted structure was used. With little or no cost even then, it may dissolve far beyond the dilute limit, or form a compound that isn't listed.", "With the Mn on In, relaxing moves the nearest atoms: 12 Pt by 0.03 Å inwards. The Mn stays on the site, and as nearest neighbours has 12 Pt at 2.77 to 2.85 Å. By the cell's stress and the host's bulk modulus, each atom of Mn would shrink the crystal by 4.2 Å³, or 26% of a mean atom's volume. The Mn has a moment of 4.29 μB. A real solute's may fluctuate or be screened, which this calculation can't show, and its size and heat depend on it. The cell has a net moment of 4.96 μB, along the solute's.", "On P the Mn would change the volume by +4.7 Å³, has a moment of 3.70 μB, and has 8 Pt at 2.51 Å. On Pt2 it would change the volume by +0.7 Å³, has a moment of 3.83 μB, and has 2 P at 2.53 Å, 7 Pt at 2.72 to 2.81 Å and 2 In at 2.92 Å. On Pt1 it would change the volume by +0.6 Å³, has a moment of 4.05 μB, and has 8 Pt at 2.82 Å and 4 In at 2.86 Å.", "No site between the atoms was calculated. Each cell was relaxed again after the Mn had been pushed 0.3 Å off its place, so that no symmetry could hold it. That gained no more than 0.02 eV. A lower form may still have been missed. Zero-point motion and the entropy of vibrations are left out."]}, "run_times": {"this_property": ["Choice of a supercell: 2 s on 16 vCPUs (AMD EPYC).", "r²SCAN single point, 3 runs (7 atoms, 1,536 k-points): 19 to 25 s each on 4 vCPUs (AMD EPYC), summing to 63 s.", "r²SCAN single point, 8 runs (56 atoms, spin-polarised): from 24 s (16 k-points) to 5.2 min (192 k-points) on 16 vCPUs (AMD EPYC), summing to 13 min.", "r²SCAN relaxation in a fixed cell, 16 runs (56 atoms, 16 k-points): from 17 s (4 steps) to 2.5 min (spin-polarised, 5 steps) on 16 vCPUs (AMD EPYC), summing to 16 min.", "Together these used 7.6 vCPU-hours.", "Its runs, timed or not, include those on the perfect crystal, but not any shared ones behind its elements' energies and its competing phases."]}}